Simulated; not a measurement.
{"formula": "C10H8ClCuN2S", "space_group": "P-1", "property": "electronic permittivity and Born charges", "method": {"name": "HSE06 perturbation theory, with the ions held, on the structure from r²SCAN+rVV10", "program": "dft", "known_error": "In our tests of HSE06 on 19 crystals without moments, the electronic permittivity was typically 2% from the measured one, and at worst 35% too low, but no tested crystal was molecular or hydrogen-bonded."}, "notes": ["The indices and the reflectance, at normal incidence, hold well below the gap and above the vibrations, and the polarisability is by Clausius and Mossotti's relation. A single permittivity is a mean over directions, and the single index and the reflectance follow from the mean electronic permittivity. The principal indices are listed lowest first, and the birefringence is their spread.", "Tensors have x along a and y in the plane of a and b, and a Born tensor is that of the atom at its site's listed position, with a row for each direction of the field. An element's sites are numbered in the structure's order.", "The structure's stability wasn't tested in HSE06.", "The remaining notes are on the crystal's structure and ground state.", "r²SCAN binds monovalent Cu in halides too weakly against divalent Cu and the metal, by 0.3 to 0.5 eV for each Cu atom in our tests against measurement. So it makes the real CuCl, CuBr and CuI unstable, and halides with less Cu too stable.", "r²SCAN+rVV10 puts Cu's and Ag's filled d levels too high, so such a compound's gap is typically 0.6 to 1.1 eV too narrow, and can close."], "caution": "Some of these results are doubtful; see the notes after them.", "values": {"electronic_permittivity": 3.4, "refractive_index": 1.84, "principal_refractive_indices": [1.676, 1.904, 1.942], "birefringence": 0.266, "reflectance_below_the_gap": 0.088, "electronic_polarisability_Å3_per_formula_unit": 26.4, "electronic_permittivity_tensor": [[3.73, 0.17, 0.04], [0.17, 2.84, -0.03], [0.04, -0.03, 3.63]], "born_charges_e": [{"site": "N1", "mean": -0.41, "tensor": [[-0.28, -0.06, -0.03], [0.07, -0.4, -0.03], [0.02, -0.01, -0.56]]}, {"site": "N2", "mean": -0.7, "tensor": [[-0.89, 0.26, -0.53], [-0.05, -0.28, 0.09], [0.42, 0.26, -0.94]]}, {"site": "H1", "mean": 0.18, "tensor": [[0.28, 0.04, 0.03], [0.04, 0.22, -0.04], [0.03, -0.04, 0.05]]}, {"site": "H2", "mean": 0.21, "tensor": [[0.09, 0.04, 0.07], [0.03, 0.29, 0.01], [-0.03, 0, 0.25]]}, {"site": "H3", "mean": 0.15, "tensor": [[0.17, 0.11, 0.02], [0.05, 0.23, 0.02], [0.04, 0.01, 0.07]]}, {"site": "H4", "mean": 0.18, "tensor": [[0.16, 0.03, 0.07], [-0.02, 0.17, 0.02], [0.05, 0.07, 0.19]]}, {"site": "H5", "mean": 0.1, "tensor": [[0.09, -0.08, 0.13], [-0.06, 0.18, -0.02], [0.15, -0.05, 0.04]]}, {"site": "H6", "mean": 0.18, "tensor": [[0.14, -0.01, 0.01], [0.05, 0.24, 0.05], [-0.01, -0.01, 0.17]]}, {"site": "H7", "mean": 0.19, "tensor": [[0.19, 0.05, 0.01], [0.04, 0.17, -0.06], [0.02, -0.05, 0.22]]}, {"site": "H8", "mean": 0.17, "tensor": [[0.24, -0.01, -0.1], [0, 0.16, 0.02], [-0.04, 0, 0.1]]}, {"site": "Cu", "mean": 0.72, "tensor": [[0.74, -0.02, 0.21], [-0.09, 0.44, 0.23], [0.22, 0.33, 0.98]]}, {"site": "C1", "mean": -0.28, "tensor": [[-0.45, -0.25, 0.07], [-0.17, -0.18, 0.15], [0.42, 0.24, -0.2]]}, {"site": "C2", "mean": 0.65, "tensor": [[0.6, 0.32, -0.33], [0.21, 0.38, -0.05], [-0.87, -0.39, 0.96]]}, {"site": "C3", "mean": 0.07, "tensor": [[0.07, 0.04, -0.2], [0.09, -0.04, -0.08], [-0.08, 0.21, 0.2]]}, {"site": "C4", "mean": 1.0, "tensor": [[2.39, -0.32, 0.24], [-0.36, 0.08, -0.03], [1.29, -0.08, 0.54]]}, {"site": "C5", "mean": 0.05, "tensor": [[-0.03, -0.13, -0.01], [-0.03, 0.11, 0.07], [0.28, 0.34, 0.08]]}, {"site": "C6", "mean": -0.11, "tensor": [[0.07, 0.08, -0.07], [-0.1, -0.22, -0.02], [-0.36, -0.35, -0.18]]}, {"site": "C7", "mean": -0.58, "tensor": [[-1.59, -0.05, 0.43], [0.13, -0.15, -0.11], [-0.6, -0.09, 0.01]]}, {"site": "C8", "mean": 0.25, "tensor": [[0.38, -0.09, 0.16], [0.04, 0.13, 0.1], [-0.94, 0, 0.22]]}, {"site": "C9", "mean": -0.51, "tensor": [[-0.18, 0.13, -0.4], [0.04, -0.23, 0.11], [0.49, 0.16, -1.1]]}, {"site": "C10", "mean": 0.49, "tensor": [[0.74, -0.03, 0.57], [-0.07, -0.02, -0.1], [0.34, -0.09, 0.77]]}, {"site": "S", "mean": -0.79, "tensor": [[-1.67, -0.05, -0.12], [0.16, -0.35, -0.2], [-0.76, -0.14, -0.35]]}, {"site": "Cl", "mean": -1.23, "tensor": [[-1.24, 0, -0.23], [0.02, -0.95, -0.13], [-0.08, -0.33, -1.51]]}]}, "structure": {"cell": {"a": 7.583, "b": 8.58, "c": 9.324, "alpha": 70.62, "beta": 69.68, "gamma": 63.66}, "sites": [["N", "2i", 0.0454, 0.2314, 0.1683], ["N", "2i", 0.2124, 0.7221, 0.6021], ["H", "2i", 0.0952, 0.4651, 0.6188], ["H", "2i", 0.1803, 0.6166, 0.1715], ["H", "2i", 0.2748, 0.1931, 0.9696], ["H", "2i", 0.3607, 0.8841, 0.2203], ["H", "2i", 0.38, 0.43, 0.9667], ["H", "2i", 0.3534, 0.6642, 0.7781], ["H", "2i", 0.357, 0.1385, 0.6903], ["H", "2i", 0.3588, 0.2486, 0.4027], ["Cu", "2i", 0.0086, 0.9793, 0.8335], ["C", "2i", 0.0094, 0.5363, 0.7128], ["C", "2i", 0.0512, 0.6749, 0.7191], ["C", "2i", 0.1458, 0.5067, 0.1715], ["C", "2i", 0.1996, 0.7913, 0.4474], ["C", "2i", 0.197, 0.2734, 0.0576], ["C", "2i", 0.2524, 0.4071, 0.0564], ["C", "2i", 0.3658, 0.8339, 0.3424], ["C", "2i", 0.3663, 0.7111, 0.6536], ["C", "2i", 0.4774, 0.2409, 0.4469], ["C", "2i", 0.4776, 0.1796, 0.6066], ["S", "2i", 0.0117, 0.1703, 0.6058], ["Cl", "2i", 0.2673, 0.9031, 0.9519]], "relaxed_in": "r²SCAN+rVV10", "starting_structure": "a measured one from the Crystallography Open Database"}, "ground_state": {"method": "r²SCAN+rVV10", "program": "dft", "energy_above_hull_meV_per_atom": 254, "magnetic_order": "none"}, "notes_on_the_results": {"notes": ["Where the gap without exact exchange is narrow or closed, as it is here, HSE06's electronic permittivity can be far off.", "The remaining notes are on the crystal's structure and ground state.", "Its volume ends 6% smaller than in the measured structure from which it began. The calculation leaves out thermal and zero-point expansion."]}, "run_times": {"this_property": ["HSE06 single point (46 atoms, 3×3×3 k-mesh): 33 s on 16 vCPUs (AMD EPYC).", "HSE06 DFPT permittivity and Born charges with their ground state (46 atoms, 3×3×3 k-mesh, further k-points of its own for the field's response): 5.7 min on 32 vCPUs (Intel Xeon).", "Together these used 3.2 vCPU-hours."]}}